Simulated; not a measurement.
{"formula": "BaTiO3", "space_group": "C222_1", "property": "Seebeck coefficient against doping and temperature", "of": {"carriers": "holes"}, "method": {"name": "Boltzmann equation at a constant relaxation time, on r²SCAN's bands with spin–orbit coupling", "program": "The DFT code and BoltzTraP2 26.3.1", "known_error": "In our only tests with gaps over 1 eV in r²SCAN, on three oxides and TiCoSb, whose gaps reach 2.2 eV, it fell short of all 14 measured coefficients, typically by a third. Our checks add no k-points between the lines that a note describes, so a value can occasionally be off by several times what they show, above all where many bands cross near an edge, as in a supercell."}, "notes": ["Each mass is that of one parabolic band with as many holes and the same conductivity or Seebeck coefficient.", "The values without an axis are for grains of all orientations side by side.", "While one sign of carrier conducts, the coefficient depends on how the relaxation time changes with energy, and not on its length. The second set of values has scattering in proportion to the density of states, which in doped crystals missed measurements by more, nearly always falling short, and sometimes had the wrong sign.", "Doping only moves the Fermi level in the static crystal's bands, which is crude at 10²¹ per cm³. Phonon drag and polarons are left out, and whether the crystal can be so doped or so heated isn't calculated.", "The remaining notes are on the crystal's structure and ground state.", "The crystal lies 6 meV per atom above another structure of this formula, a measured one (COD 9016624) in space group R3m.", "A real form can lie above another if it is made at high pressure or temperature. DFT can also misrank two forms, as r²SCAN puts rutile above anatase, and hcp Co above bcc.", "The gap in r²SCAN is typically 20 to 30% too narrow, by our tests."], "values": {"net_doping_per_cm3": [1e+18, 1e+19, 1e+20, 1e+21], "seebeck_coefficient_microvolt_per_K": {"300 K": [599, 402, 215, 97], "600 K": [735, 537, 343, 178], "900 K": [808, 609, 413, 227]}, "seebeck_coefficient_with_scattering_by_density_of_states_microvolt_per_K": {"300 K": [532, 334, 145, 6], "600 K": [635, 437, 242, 74], "900 K": [708, 510, 313, 133]}, "seebeck_coefficient_by_axis_microvolt_per_K": {"a": {"300 K": [592, 395, 206, 84], "600 K": [726, 528, 335, 176], "900 K": [808, 610, 414, 232]}, "b": {"300 K": [611, 414, 229, 106], "600 K": [744, 546, 352, 180], "900 K": [811, 612, 415, 227]}, "c": {"300 K": [592, 394, 206, null], "600 K": [729, 531, null, null], "900 K": [null, null, null, null]}}, "conductivity_over_relaxation_time_1e18_per_ohm_m_s": {"300 K": [0.011, 0.11, 1.0, 6.8], "600 K": [0.0071, 0.071, 0.69, 5.8], "900 K": [0.0054, 0.054, 0.53, 4.8]}, "conductivity_over_relaxation_time_by_axis_1e18_per_ohm_m_s": {"a": {"300 K": [0.012, 0.12, 1.1, 6.6], "600 K": [0.0074, 0.074, 0.71, 5.7], "900 K": [0.0055, 0.055, 0.54, 4.9]}, "b": {"300 K": [0.012, 0.12, 1.2, 9.5], "600 K": [0.0091, 0.091, 0.89, 7.8], "900 K": [0.0071, 0.071, 0.7, 6.4]}, "c": {"300 K": [0.0077, 0.076, 0.71, null], "600 K": [0.0049, 0.049, null, null], "900 K": [null, null, null, null]}}, "fermi_level_below_the_valence_band_top_eV": {"300 K": [-0.12, -0.06, 0.01, 0.11], "600 K": [-0.31, -0.19, -0.07, 0.07], "900 K": [-0.53, -0.35, -0.17, 0.02]}, "conductivity_mass_in_electron_masses": {"300 K": [2.7, 2.7, 2.8, 4.1], "600 K": [4.0, 4.0, 4.1, 4.9], "900 K": [5.2, 5.2, 5.3, 5.8]}, "seebeck_mass_in_electron_masses": {"300 K": [2.3, 2.3, 2.4, 3.5], "600 K": [3.2, 3.2, 3.3, 3.9], "900 K": [3.8, 3.8, 3.8, 4.0]}, "highest_power_factor_over_relaxation_time_1e10_W_per_m_K2_s": {"300 K": 6.5, "600 K": 18, "900 K": 25}, "doping_at_that_power_factor_per_cm3": {"300 K": 1e+21, "600 K": 1e+21, "900 K": 1e+21}, "seebeck_coefficient_at_that_power_factor_microvolt_per_K": {"300 K": 97, "600 K": 178, "900 K": 227}, "with_a_coefficient_of_at_least_100_microvolt_per_K": {"highest_power_factor_over_relaxation_time_1e10_W_per_m_K2_s": {"300 K": 6.3}, "doping_at_that_power_factor_per_cm3": {"300 K": 9e+20}, "seebeck_coefficient_at_that_power_factor_microvolt_per_K": {"300 K": 100}}, "gap_of_these_bands_eV": 2.51}, "structure": {"cell": {"a": 5.764, "b": 9.914, "c": 13.987}, "sites": [["Ba", "4b", 0, 0.0009, 0.25], ["Ba", "8c", 0.0146, 0.3343, 0.0966], ["Ti", "4a", 0.0271, 0, 0], ["Ti", "8c", 0.0237, 0.3314, 0.8461], ["O", "4b", 0, 0.5208, 0.25], ["O", "8c", 0.0004, 0.1644, 0.9196], ["O", "8c", 0.2244, 0.2557, 0.7532], ["O", "8c", 0.2473, 0.0822, 0.0806], ["O", "8c", 0.2489, 0.0844, 0.4191]], "relaxed_in": "r²SCAN", "starting_structure": "a calculated one from the Materials Project"}, "ground_state": {"method": "r²SCAN", "program": "dft", "energy_above_hull_meV_per_atom": 6, "magnetic_order": "none"}, "notes_on_the_results": {"notes": ["The bands have a gap of 2.51 eV, against a gap of 2.51 eV without spin–orbit coupling.", "The sums count the calculated bands' states within 1.2 eV of the band edges, with BoltzTraP2's limit on the Fermi function's argument (fd._FD_XMAX) set to 60. For the second set, our script finds the mean squared velocity at each energy in bins of 0.005 meV, on up to eight randomly shifted k-meshes.", "BoltzTraP2 interpolated the bands from 243 k-points that symmetry leaves distinct, and misses further points near the edges by about 2 meV. The crystal's lattice planes lie up to 14.0 Å apart, so each k-point near a band edge was put on a line of 16 across the zone, at right angles to those planes. As a check, the sums were repeated with lines of half as many, and with a Fourier series that is smoother from one line to the next, each time with other random shifts. That changes the given tables of Seebeck coefficients and conductivities by 5% or less, with a coefficient's size taken as at least 86 μV/K and at most 500. Any that it changes by over 5%, or doesn't give, is null, as is an axis's coefficient wherever its conductivity is. So is any mass or power factor that rests on one, or itself changes by over 10%, or whose best doping isn't settled.", "The highest power factor is sought among the dopings of 10¹⁷ to 10²¹ per cm³ that give the coefficient the carriers' own sign, and leave the Fermi level within 0.5 eV of the gap. At 300, 600 and 900 K it is still rising at one of those limits. At 300 K its coefficient is under 100 μV/K in size, so the carriers' own conduction of heat would leave a poor thermoelectric."]}, "run_times": {"this_property": ["r²SCAN+SOC single point with band energies, 3 runs (30 atoms, 24 k-points): from 31 s (bands at 8 k-points) to 75 s (bands at 43 k-points) on 16 vCPUs (AMD EPYC), summing to 2.6 min.", "r²SCAN+SOC single point with band energies, 2 runs (30 atoms, 24 k-points, bands at 98 k-points): 1.8 to 1.9 min each on 16 vCPUs.", "BoltzTraP2, band interpolation and Boltzmann transport, 3 runs (30 atoms, 52 bands): from 36 s (134 irreducible k-points) to 56 s (243 irreducible k-points) on 4 vCPUs (AMD EPYC), summing to 2.3 min.", "Together these used 1.8 vCPU-hours."]}}